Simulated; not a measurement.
{"formula": "Zn2MoO4(TeO3)", "space_group": "P2_1", "property": "an insulator's quasiparticle gap, as photoemission measures it", "method": {"name": "a repeat of G₀W₀, starting from the crystal as relaxed in r²SCAN", "program": "VASP 6.6.1", "settings": {"start": "r²SCAN"}, "as_run": ["G₀W₀ was repeated only on a coarser k-mesh and with the smaller bases, with no estimate of the repeat's own error. The corrections for finer meshes and for the largest basis are our DFT code's in both results, and are unchecked."], "by_quantity": ["band gap, least direct gap: G₀W₀ from r²SCAN"], "the_first_calculation_in_general": "One step of many-body perturbation theory corrects a starting functional's band edges for screened exchange and correlation. Excitons, phonons and spin–orbit coupling, which usually lower absorption edges, are left out. Started from r²SCAN it averaged 0.1 eV above 24 simple solids' measured gaps, and started from HSE06 0.3, scattering by 0.2. From r²SCAN, shallow filled d levels left gaps too narrow, by 1.4 eV in CuCl and 0.5 in ZnO, probably partly because our basis is incomplete. Our DFT code calculates the quasiparticle levels. Our own scripts extrapolate them in plane waves and k-points, interpolate the corrections onto the crystal's denser bands, and for heavy atoms may estimate spin–orbit coupling from its effect in r²SCAN."}, "notes": ["VASP repeated G₀W₀ from r²SCAN on the ground state's structure, with its own PAW files, on 2 k-points. VASP also repeated the runs that extrapolate the basis, up to a cutoff of 165 eV in the screening, on a coarse mesh. The corrections for finer meshes and higher cutoffs are our DFT code's."], "caution": "Some of these results are doubtful; see the notes after them.", "structure": {"cell": {"a": 5.163, "b": 8.43, "c": 7.267, "beta": 99.53}, "sites": [["Zn", "2a", 0.0233, 0, 0.2616], ["Zn", "2a", 0.4476, 0.176, 0.9859], ["Mo", "2a", 0.4227, 0.67, 0.4832], ["Te", "2a", 0.0141, 0.8886, 0.8574], ["O", "2a", 0.1882, 0.346, 0.954], ["O", "2a", 0.2057, 0.6972, 0.8689], ["O", "2a", 0.2212, 0.5204, 0.5522], ["O", "2a", 0.2454, 0.8484, 0.4473], ["O", "2a", 0.2522, 0.9891, 0.0487], ["O", "2a", 0.2872, 0.1935, 0.3453], ["O", "2a", 0.4966, 0.1096, 0.7337]], "relaxed_in": "r²SCAN", "starting_structure": "a measured one from the Crystallography Open Database"}, "values": {"band_gap_by_G₀W₀_from_r²SCAN_in_eV": 5.75, "least_direct_gap_by_G₀W₀_from_r²SCAN_in_eV": 5.75, "excess_of_the_least_direct_gap_over_the_band_gap_by_G₀W₀_from_r²SCAN_in_eV": 0}, "notes_on_the_results": {"notes": ["Band gap by G₀W₀: 5.75 eV with VASP's runs in place of those of our DFT code, against 5.78 from our DFT code alone.", "G₀W₀ was repeated only on a coarser k-mesh and with the smaller bases, with no estimate of the repeat's own error. The corrections for finer meshes and for the largest basis are our DFT code's in both results, and are unchecked."]}, "run_times": {"this_calculation": ["VASP, G₀W₀@r²SCAN quasiparticle energies with their ground state, 2 runs (22 atoms, 2 k-points): 4.5 min (832 bands, 100 eV screening cutoff) and 5.4 min (880 bands, 105 eV screening cutoff) on 16 vCPUs (AMD EPYC).", "VASP, G₀W₀@r²SCAN quasiparticle energies with their ground state (22 atoms, 2 k-points, 1,620 bands, 165 eV screening cutoff): 9.4 min on 60 vCPUs (AMD EPYC).", "Together these used 12 vCPU-hours."]}}